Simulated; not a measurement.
{"formula": "Li2EuGeS4", "space_group": "I-42m", "property": "relaxed structure and ground state", "method": {"name": "RPBE", "program": "dft", "in_general": "The crystal is relaxed with density functional theory in a plane-wave PAW code, using RPBE, a GGA functional, with spin. DFT starts from a learned potential's guess (PET-MAD or PET-OMat) where that lies near the starting structure, and from the starting structure too where the guess goes far. A few collinear magnetic orders are tried wherever a moment survives, and the relaxation keeps the starting symmetry unless such an order lowers it. All this is at 0 K, for perfectly ordered crystals, without zero-point energy, spin–orbit coupling, a Hubbard U or long-range dispersion forces."}, "notes": ["Eu's 4f electrons are in the valence. Functionals often place such levels poorly, and we haven't tested RPBE on them."], "caution": "Some of these results are doubtful; see the notes after them.", "structure": {"cell": {"a": 6.616, "c": 7.99}, "sites": [["Li", "4d", 0, 0.5, 0.25], ["Eu", "2a", 0, 0, 0], ["Ge", "2b", 0, 0, 0.5], ["S", "8i", 0.1974, 0.1974, 0.3379]], "relaxed_in": "RPBE", "starting_structure": "a measured one from the Crystallography Open Database", "before_relaxation": {"space_group": "I-42m", "cell": {"a": 6.545, "c": 7.696}, "sites": [["Li", "4d", 0, 0.5, 0.25], ["Eu", "2a", 0, 0, 0], ["Ge", "2b", 0, 0, 0.5], ["S", "8i", 0.1964, 0.1964, 0.3364]]}}, "values": {"volume_Å3_per_atom": 21.86, "density_g_per_cm3": 3.48, "formation_energy_eV_per_atom": -1.177, "band_gap_eV": 0.22, "least_direct_gap_eV": 0.26, "magnetic_order": "ferromagnetic", "net_spin_moment_μB_per_formula_unit": 7.0, "largest_atomic_spin_moment_μB": 6.86}, "measured": ["Measured at an unlisted temperature: a = 6.545 Å and c = 7.696 Å (Aitken et al., Chemistry of Materials, 2001; COD 4000111). The relaxed volume is 6.1% larger. In the measured cell, the relaxed fractional coordinates put every atom within 0.02 Å of its measured place."], "notes_on_the_results": {"notes": ["Relaxed Li₂EuGeS₄: space group I-42m, 8 atoms in the primitive cell, 21.86 Å³ per atom, 3.48 g/cm³", "Neighbours: Li has 4 S at 2.49 Å [LiS₄, with angles of 95 and 147°]. Eu has 8 S (4 at 3.11 and 4 at 3.27 Å) [EuS₈ triangular dodecahedron]. Ge has 4 S at 2.26 Å [GeS₄ tetrahedron]. S has 1 Ge at 2.26 Å, 2 Li at 2.49 Å and 2 Eu at 3.11 and 3.27 Å. The shortest Li–Eu distance is 3.86 Å, Li–Ge 3.86 Å, Li–Li 3.99 Å and Eu–Ge 3.99 Å.", "Formation energy: −1.177 eV per atom, from bcc Li (space group Im-3m), hcp Eu (space group P6_3/mmc, ferromagnetic in RPBE; RPBE puts this form 24 meV per atom lower than bcc Eu), Ge (space group Fd-3m) and orthorhombic S₈ (space group Fddd).", "Magnetism: undecided, since the lowest states are too close to rank with confidence. One has opposed spins and no net moment, and the results here are for another, which is ferromagnetic, with a net moment of 7.00 μB per formula unit (μ₀M = 0.466 T). The pairs that S bridges at over 140° are Eu–S–Eu at 6.15 Å (149°). The moments within atomic spheres, whose radii are about 0.4 of each atom's shortest bond and so grow with it, are Eu 6.86 μB.", "No state is clearly lower than this one, of those found from four collinear starts. On the structure relaxed from parallel spins, rougher runs with fewer k-points give the states these energies in meV per Eu, by the share of Eu–Eu pairs that are opposed: half at 6.15 Å and half at 6.62 Å, −0.4; half at 6.15 Å and all at 6.62 Å, −0.3; all at 6.15 Å and none at 6.62 Å, 0.0; parallel, 0. With the full k-points, and relaxed only where that promised a gain, the best other state lies 0.3 meV per Eu lower. That is within these runs' error, and here parallel spins are shown.", "Band gap (RPBE): 0.22 eV, from the top of the valence bands at the zone-boundary point k = (0.5, 0, 0.5) in the majority spin to the bottom of the conduction bands at the zone-boundary point k = (0, 0, 1) in the other. The least direct gap within one spin is 0.26 eV, at the zone-boundary point k = (0, 0, 1). Here k is in the reciprocal axes of the conventional cell."]}, "run_times": {"this_calculation": ["The learned potential PET-OMat, first guess at the structure, which DFT may not use (8 atoms): 9 s on 4 vCPUs (Intel Xeon).", "RPBE single point, 6 runs (spin-polarised): from 8 s (8 atoms, 75 k-points) to 22 s (16 atoms, 32 k-points, light settings) on 4 vCPUs (AMD EPYC), summing to 99 s.", "RPBE single point (16 atoms, 108 k-points, spin-polarised): 14 s on 16 vCPUs (Intel Xeon).", "RPBE relaxation (8 atoms, 5×5×5 k-mesh, spin-polarised, 5 steps): 16 s on 4 vCPUs (AMD EPYC).", "RPBE single point with band energies, 3 runs (8 atoms, 6×6×6 k-mesh, spin-polarised): from 17 s (bands at 94 k-points) to 32 s (bands at 27 k-points) on 4 vCPUs (AMD EPYC), summing to 67 s.", "Together these used 16 vCPU-minutes."]}}